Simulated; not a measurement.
{"formula": "YCo", "space_group": "Cmcm", "property": "Bader charges", "method": {"name": "r²SCAN, with Bader's analysis of the density", "program": "our DFT code", "known_error": "In our tests on over 100 crystals, our DFT code's and VASP's mean charges of an element differed by 0.01 e in the median, and by about 0.3 e at most, in perchlorates, where our DFT code's match a calculation with all the electrons."}, "notes": ["A Bader charge is not an oxidation state: in a salt it's usually smaller, and in an alloy it also counts how the atoms share the space.", "Our own script averages the atoms' charges, and gives any maximum of the density on a bond between two like atoms of a non-metal or metalloid to those atoms.", "Electrons between the atoms, as in an electride, count as an atom's unless the density has a maximum there.", "The remaining notes are on the crystal's structure and ground state.", "A real form can lie above another if it is made at high pressure or temperature. DFT can also misrank two forms, as r²SCAN puts rutile above anatase, and hcp Co above bcc.", "r²SCAN puts the magnetic metals Cr, Fe and Co too low in energy beside many of their compounds, so one that has been made can seem unstable, most of all where that element is among its competing phases.", "r²SCAN can give a metal moments that are too large, or that the real one lacks, and can choose the wrong order."], "caution": "The crystal's structure or ground state is in some doubt; see the notes after the results.", "structure": {"cell": {"a": 4.107, "b": 10.456, "c": 3.894}, "sites": [["Y", "4c", 0, 0.1431, 0.25], ["Co", "4c", 0, 0.4469, 0.25]], "relaxed_in": "r²SCAN", "starting_structure": "a calculated one from the Materials Project"}, "values": {"mean_charges_e": {"Y": 1.49, "Co": -1.49}, "mean_basin_volumes_Å3": {"Y": 17.6, "Co": 24.2}}, "ground_state": {"method": "r²SCAN", "program": "our DFT code", "energy_above_hull_meV_per_atom": 17, "magnetic_order": "antiferromagnetic"}, "notes_on_the_results": {"notes": ["The remaining notes are on the crystal's structure and ground state.", "The crystal lies 17 meV per atom above another structure of this formula, one from the Materials Project in space group R-3m.", "In its magnetic order, a distortion strains the crystal by up to 0.6%, which is averaged out in the structure that is given."]}, "run_times": {"this_property": ["Our DFT code, r²SCAN single point with Bader charges (8 atoms, 560 k-points, spin-polarised): 35 s on 16 vCPUs (AMD EPYC)."]}}